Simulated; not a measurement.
{"formula": "Ni0.25Ca0.75Nb2O6", "space_group": "Pbcn", "property": "random alloy", "of": {"alloy": "Ni1-xCaxNb2O6", "x": 0.75}, "method": {"name": "r²SCAN+U (U = 2.4 eV on Ni) on a special quasirandom cell of 108 atoms, at 0 K and without the entropy of mixing; the gap is HSE06's without spin–orbit coupling, from that cell's highest filled level to its lowest empty one", "program": "The DFT code, and icet 4.0 for the arrangement", "known_error": "In our tests on 44 magnetic insulators of 3d metals, HSE06 missed the measured gap, mostly an edge of absorption, by 0.7 eV on average, and was usually too wide."}, "notes": ["The gap is that of one small arrangement, whose outermost levels may lie on a few atoms, so it can differ in a larger cell.", "In our tests two codes' mixing energies differed by up to 1.3 meV per atom, which here would be 0.06 eV in the interaction parameter.", "r²SCAN+U can choose the wrong magnetic order for an end member, or give one to a crystal that really has none.", "The cell holds only 3 Ni atoms, so it is a rough stand-in for a random alloy.", "The distances are means over each shared site's 6 nearest atoms.", "The formation energy is relative to fcc Ca, Ni's fitted energy, bcc Nb and O₂'s fitted energy."], "structure": {"cell": {"a": 14.812, "b": 5.797, "c": 5.163}, "sites": [[{"Ni": 0.25, "Ca": 0.75}, "4c", 0, 0.1978, 0.25], ["Nb", "8d", 0.164, 0.316, 0.7844], ["O", "8d", 0.0852, 0.1073, 0.9046], ["O", "8d", 0.1007, 0.4175, 0.481], ["O", "8d", 0.2437, 0.3646, 0.1108]], "relaxed_in": "r²SCAN+U", "starting_structure": "one between the relaxed NiNb2O6 and CaNb2O6, both begun in the structure of NiNb2O6, which is a measured one from the Crystallography Open Database"}, "values": {"band_gap_eV": 4.75, "mixing_energy_meV_per_atom": 13.2, "interaction_parameter_eV_per_shared_site": 0.634, "formation_energy_eV_per_atom": -3.069, "net_spin_moment_μB_per_atom": 0.06, "mean_sizes_of_spin_moments_in_atomic_spheres_μB": {"Ni": 1.72}, "density_g_per_cm3": 4.89, "volume_Å3_per_atom": 12.31, "volume_above_vegards_law_percent": 0.7, "mean_nearest_neighbour_distances_Å": {"Ni–O": 2.14, "Ca–O": 2.34}}, "ground_state": {"method": "r²SCAN+U", "program": "dft", "energy_above_hull_meV_per_atom": 13}, "notes_on_the_results": {"notes": ["CaNb2O6 keeps this space group, but differs much from NiNb2O6 in its atoms' places or its cell's shape, and the mixing energy and Vegard's law are taken from that form.", "The cell's spins were started in the ferromagnetic order that was found for NiNb2O6. No other start was tried, so a lower state may exist, and a real alloy's spins may be disordered. The mixing energy is taken from each end member's own lowest state, which for CaNb2O6 has no moments.", "The structure is the supercell's average, in NiNb2O6's symmetry, and the atoms lie up to 0.26 Å from its sites. A learned potential took the relaxation's first steps, and DFT finished it."]}, "run_times": {"this_property": ["The learned potential PET-OMat, first guess at the structure, which DFT may not use (36 atoms): 10 s on 4 vCPUs (AMD EPYC).", "r²SCAN+U single point, 5 runs (36 atoms, 24 k-points): from 15 s (light settings) to 40 s (spin-polarised, light settings) on 4 vCPUs (AMD EPYC), summing to 2.5 min.", "r²SCAN+U single point, 14 runs (spin-polarised): from 11 s (36 atoms, 24 k-points, light settings) to 77 s (36 atoms, 100 k-points) on 16 vCPUs, summing to 7.5 min.", "r²SCAN+U relaxation (36 atoms, 24 k-points, spin-polarised, 6 steps): 28 s on 16 vCPUs (Intel Xeon).", "r²SCAN+U single point with band energies (36 atoms, 100 k-points, bands at 49 k-points, spin-polarised): 2.1 min on 16 vCPUs (AMD EPYC).", "r²SCAN+U single point with band energies (36 atoms, 100 k-points, bands at 18 k-points, spin-polarised): 4 s on one H100 GPU.", "The learned potential PET-MAD, first guess at the structure, which DFT may not use (36 atoms): 15 s on 4 vCPUs (AMD EPYC).", "r²SCAN single point, 3 runs (36 atoms): from 12 s (24 k-points, spin-polarised) to 16 s (100 k-points) on 16 vCPUs (AMD EPYC), summing to 44 s.", "r²SCAN relaxation, 2 runs (36 atoms): 14 s (24 k-points, 6 steps) and 16 s (12 k-points, 8 steps) on 16 vCPUs (AMD EPYC).", "r²SCAN single point with band energies, 2 runs (36 atoms, 100 k-points): 17 s (bands at 11 k-points) and 28 s (bands at 48 k-points) on 16 vCPUs (AMD EPYC).", "The learned potential PET-OMat, relaxations of the shaken end members, with the choice of their supercell (108 atoms): 65 s on 4 vCPUs (AMD EPYC).", "icet and the learned potential PET-OMat, search for a special quasirandom structure, and its relaxation to start DFT from (108 atoms): 64 s on 4 vCPUs (AMD EPYC).", "r²SCAN+U relaxation (108 atoms, 8 k-points, spin-polarised, 6 steps): 2.9 min on 16 vCPUs (AMD EPYC).", "r²SCAN+U single point (108 atoms, 32 k-points, spin-polarised): 5.0 min on 16 vCPUs (AMD EPYC).", "r²SCAN+U single point with band energies, 3 runs (108 atoms, 32 k-points, spin-polarised): from 6.7 min (bands at 15 k-points) to 18 min (bands at 67 k-points) on 16 vCPUs (AMD EPYC), summing to 38 min.", "HSE06 single point with band energies (108 atoms, 4 k-points, bands at 3 k-points, spin-polarised): 7.0 min on 32 vCPUs (AMD EPYC).", "Together these used 19 vCPU-hours and 4 s of an H100.", "Its runs, timed or not, include those on its pure end members."]}}